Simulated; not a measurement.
{"step": "AlClI* → AlCl* + I*", "face": "NiAl(100)", "about": "Part of a network of reactions for the thermal atomic layer deposition of NiAl on itself. The slab was cut from the crystal at rev-vdW-DF2's lattice (a = 2.881 Å), and is 8.6 Å thick, with its lowest 57% of atoms held and Al outermost. In rev-vdW-DF2 its surface energy is 26% above that of the lowest face that was tried, (110), at chemical potentials midway between those of the film's equilibria with its two neighbouring solids. In rev-vdW-DF2's tests of this slab with Cl, CO and an adatom, a finer k-mesh than the energies' moved an energy of adsorption by up to 0.02 eV (1.4%), a wider cell (where the site was the same) by 0.007 eV (0.4%), and more held layers by 0.03 eV (1.9%), where the percentages are of those energies' mean size.", "method": "Plane-wave PAW DFT in our DFT code. rev-vdW-DF2 made the structures and vibrations, from starts that learned potentials proposed, and r²SCAN+rVV10, optB88-vdW and RPBE are single points on those structures. optB88-vdW is close kin to rev-vdW-DF2, so their agreement shows little, and RPBE has no dispersion, so it binds large fragments too weakly. A star marks what is adsorbed. Each fragment is alone in its cell on a clean face, where a film that grows is crowded and rough. Energies are electronic, with no zero-point energy unless they say so. The slab is Al48Ni36, with its lowest 48 atoms held, in a cell of 1.00 nm² by 27.5 Å, with a dipole correction. Its k-mesh is 2×2 shifted for structures and 3×3 shifted for energies, which are extrapolated from a Gaussian smearing of 0.2 eV. Each energy had a search for lower electronic states. rev-vdW-DF2's also tested for a magnet, and the other methods have spin only where it found one. Wavenumbers are with the slab held still, so by the reduced mass the stretch of a bond to one of its atoms is too low, by up to about half where that atom is much the lighter. Reactants and products are each at their lowest found, and apart, from runs that aren't among those timed here. Atoms count as bonded within 1.22 times the sum of their covalent radii plus 0.1 Å, and hollows of different stacking aren't told apart.", "search": "The learned potential PET-MAD began 18 scans and 40 guesses with the bonds half made, and refined the lowest, which it also tried at 24 other places. Another learned potential climbed from 32 copies of the lowest tops. DFT tried 2 of the lowest paths, and a lower one may exist. Moves between sites and conformers are taken to be faster than the step. One calculator jumped between all these structures, which is the likely cause of any warning on its trajectory's energy.", "known_errors": ["Against 15 barriers of small molecules on Ru, Rh, Ir and NiAl, derived from measurements (three are those of functionals that match molecular beams, one of them RPBE), the mean absolute error was 0.41 eV (46% of the mean size) in rev-vdW-DF2, 0.50 (55%) in r²SCAN+rVV10, 0.35 (39%) in optB88-vdW and 0.16 (18%) in RPBE. On average rev-vdW-DF2 put the 7 from the gas 0.56 eV (77%) too low, the 5 splittings on the surface 0.29 eV (31%) too low and the 3 recombinations 0.28 eV (22%) too high. In rev-vdW-DF2, 29 differences between them of over 0.2 eV (0.87 on average) were 58% off, and 86% had the right sign. So rev-vdW-DF2 missed our pass mark (0.2 eV and 25%, with differences under 50% off and 85% right in sign). RPBE met it. Trends between faces are barely tested. No measured case had a halogen, a precursor or a large ligand, or was on Mo or a silicide.", "In all 26 whole reactions that were checked against tabulated enthalpies (of metal halides, carbonyls and RuO₄), all four methods put the way from the gaseous precursor to the film too far uphill, by a mean 1.6 to 1.9 eV a molecule (47% to 57% of the mean size). Their spread doesn't show this error, and how it's shared among the steps is unknown.", "A random 162 steps were searched again on PET-MAD alone, about three times as hard and from another seed. In rev-vdW-DF2 its top was over 0.1 eV lower (about 14% of a typical barrier) in 24, and that much higher in 11. Only 10 of the lower ones were converged saddles that lead to the products, and those were at most 0.5 eV lower.", "As a test of the program alone, VASP made r²SCAN+rVV10 single points on the same structures for 1099 steps of smaller fragments without spin. Its barriers differed from our DFT code's by a mean 0.004 eV (0.6% of their mean size), and by at most 0.03."], "outcome": "The top is a saddle that was converged on DFT's forces, with a negative curvature along its mode. DFT relaxations from its two sides gave the structures before and after it. Those could stop at 0.05 eV/Å, so either may be a shelf and no true minimum. The saddle's mode hardly changes the reacting Al–I distance, so it's mainly another motion, such as a turn, a slide or an approach to the slab.", "top_above_the_reactants_eV": {"rev-vdW-DF2": 0.02, "r²SCAN+rVV10": 0.02, "optB88-vdW": 0.02, "RPBE": 0.02, "range": "0.00 eV, of values near zero (0.00 eV without RPBE)"}, "reaction_energy_eV": {"rev-vdW-DF2": -0.65, "r²SCAN+rVV10": -0.75, "optB88-vdW": -0.64, "RPBE": -0.75, "range": "0.11 eV, 16% of their mean size (0.11 eV without RPBE)", "signs": "agree"}, "rates": {"about": "By transition-state theory, at kT/h over the highest in free energy of the top and the two sides, with no tunnelling, diffusion or count of equivalent paths. Where two fragments meet, a constant is per site, and is to be multiplied by both coverages. The adsorbate's atoms vibrate harmonically on a rigid slab, with imaginary modes and those under 50 cm⁻¹ raised to that, which understates the entropy of what is loosely bound.", "°C": [200, 300, 400], "forward": {"rev-vdW-DF2_zero_point_change_to_the_top_eV": 0.0, "rev-vdW-DF2_prefactor_over_the_top_at_300_°C_per_s": "1.7e+12", "log10_rate_constant_per_s": {"rev-vdW-DF2": [12.1, 12.1, 12.2], "r²SCAN+rVV10": [12.0, 12.1, 12.1], "optB88-vdW": [12.1, 12.1, 12.1], "RPBE": [12.1, 12.1, 12.1], "range": [0.1, 0.0, 0.1], "range_without_RPBE": [0.1, 0.0, 0.1]}}, "backward": {"rev-vdW-DF2_zero_point_change_to_the_top_eV": -0.01, "rev-vdW-DF2_prefactor_over_the_top_at_300_°C_per_s": "1.7e+12", "log10_rate_constant_per_s": {"rev-vdW-DF2": [5.2, 6.4, 7.3], "r²SCAN+rVV10": [4.0, 5.5, 6.5], "optB88-vdW": [5.3, 6.5, 7.4], "RPBE": [4.1, 5.5, 6.5], "range": [1.3, 1.0, 0.9], "range_without_RPBE": [1.3, 1.0, 0.9]}}}, "in_rev-vdW-DF2": {"apart": {"AlClI*": "Al to 2 Al; I to 1 Al", "AlCl*": "Al to 4 Al", "I*": "I to 2 Al"}, "along_the_path": {"before": {"eV_against_the_top_on_the_structures_mesh": -0.01, "parting_Al1–I3_Å": 2.82, "bonded": "Al to 2 Al; I to 1 Al"}, "top": {"eV_against_the_top_on_the_structures_mesh": 0.0, "parting_Al1–I3_Å": 2.9, "bonded": "Al to 2 Al; I to 1 Al"}, "after": {"eV_against_the_top_on_the_structures_mesh": -0.63, "parting_Al1–I3_Å": 4.39, "bonded": "Al to 4 Al; I to 2 Al"}}, "at_the_top": {"bonds_to_the_slab_Å": {"Al1–Al(s)": [2.57, 2.6], "I3–Al(s)": [2.74]}, "own_bonds_Å": {"Al1–Cl2": 2.13, "Al1–I3": 2.9}, "bader_charge_e": -0.85, "bader_charges_e": {"Al1": 0.68, "Cl2": -0.82, "I3": -0.71}, "work_function_eV": {"clean": 4.22, "with_it": 4.88}, "largest_move_of_a_slab_atom_Å": 0.12, "wavenumbers_cm-1": "11i 36 46 68 81 123 175 190 512", "structure_Å": "Al1 0.00 0.00 2.19; Cl2 -0.72 0.41 4.15; I3 2.64 -1.14 2.63; Al(s) 0.70 1.24 0.05; Al(s) -0.87 -1.23 0.08; Al(s) 3.11 -0.44 0.02"}}, "run_times": ["a search for a fragment's poses with the learned potential PET-MAD (87 atoms): 482 s on 16 vCPUs (Intel Xeon).", "a search for a step's saddles with the learned potential PET-MAD (87 atoms): 1,352 s on 16 vCPUs (AMD EPYC).", "rev-vdW-DF2 search for a saddle and its ends in our DFT code, with the learned potential PET-MAD choosing the steps (87 atoms): 418 s on 16 vCPUs (AMD EPYC).", "rev-vdW-DF2 relaxation of a slab in our DFT code (84 atoms): 53 s on 16 vCPUs (Intel Xeon).", "rev-vdW-DF2 single point on a slab in our DFT code, with a search for lower electronic states, 3 runs (84 to 87 atoms): 37 to 454 s each on 16 vCPUs (AMD EPYC, Intel Xeon).", "r²SCAN+rVV10 single point on a slab in our DFT code, with a search for lower electronic states, 2 runs (84 to 87 atoms): 130 to 214 s each on 16 vCPUs (AMD EPYC, Intel Xeon).", "optB88-vdW single point on a slab in our DFT code, with a search for lower electronic states, 2 runs (84 to 87 atoms): 73 to 87 s each on 16 vCPUs (Intel Xeon).", "RPBE single point on a slab in our DFT code, with a search for lower electronic states, 2 runs (84 to 87 atoms): 44 to 72 s each on 16 vCPUs (Intel Xeon).", "searches for saddles and their ends with a learned potential, and not DFT (87 atoms): 14 s on one shared H100.", "rev-vdW-DF2 force constants of an adsorbate by finite differences in our DFT code (87 atoms): 326 s on 16 vCPUs (Intel Xeon)."]}